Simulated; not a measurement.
{"formula": "Y3Sc", "space_group": "P6_3/mmc", "property": "plasma frequency and Fermi velocity", "method": {"name": "r²SCAN", "program": "The DFT code and BoltzTraP2 26.3.1", "known_error": "In our tests on 28 metals, its plasma frequencies missed the measured ones by 13% in the median and were mostly too high, most of all in the magnets Fe and FeSn, at 1.7 and 2.6 times the measured."}, "notes": ["BoltzTraP2 interpolated the bands from 189 irreducible k-points. The sums over the Fermi surface are at 300 K, without spin–orbit coupling. The plasma frequency is Drude's, unscreened. All electrons are taken to have one mean free path λ, which isn't calculated. Correlations that make electrons heavier are left out.", "These are the figures of the magnetic order that is given, and can change much with that order.", "The remaining notes are on the crystal's structure and ground state.", "r²SCAN can give a metal moments that are too large, or that the real one lacks, and can choose the wrong order."], "structure": {"cell": {"a": 7.116, "c": 5.734}, "sites": [["Y", "6h", 0.8302, 0.6604, 0.25], ["Sc", "2c", "1/3", "2/3", 0.25]], "relaxed_in": "r²SCAN", "starting_structure": "a calculated one from the Alexandria database"}, "values": {"plasma_frequency_eV": 2.61, "rms_fermi_velocity_1e5_m_per_s": 3.08, "resistivity_times_mean_free_path_1e-16_ohm_m2": 23.7, "lowest_plasma_frequency_eV": 2.13, "highest_plasma_frequency_eV": 3.37, "resistivity_times_mean_free_path_along_best_axis_1e-16_ohm_m2": 15.3, "resistivity_times_mean_free_path_along_worst_axis_1e-16_ohm_m2": 32.6, "spin_polarisation_of_current_percent": 1}, "ground_state": {"method": "r²SCAN", "program": "dft", "energy_above_hull_meV_per_atom": 23, "magnetic_order": "ferromagnetic"}, "notes_on_the_results": {"notes": ["The plasma frequency is 2.13 eV in the ab plane and 3.37 along c, with a root mean square of 2.61.", "The resistivity times λ is 32.6 × 10⁻¹⁶ Ω m² in the ab plane and 15.3 along c, with a harmonic mean of 23.7.", "The mean plasma frequency is 1.86 eV for the majority spin and 1.84 eV for the minority spin, which add in squares. In these sums the two spins have 0.41 and 0.46 states per eV and atom, with root-mean-square velocities of 3.19 and 2.97 × 10⁵ m/s. With one relaxation time, the current's spin polarisation is 1%, in favour of the majority spin."]}, "run_times": {"this_property": ["r²SCAN single point with band energies, 5 runs (8 atoms, 490 k-points, spin-polarised): from 10 s (bands at 40 k-points) to 28 s (bands at 320 k-points) on 16 vCPUs (AMD EPYC), summing to 91 s.", "BoltzTraP2, band interpolation and Boltzmann transport, 3 runs (8 atoms): from 4 s (22 bands, 40 irreducible k-points) to 5 s (22 bands, 189 irreducible k-points) on 4 vCPUs (AMD EPYC), summing to 14 s.", "Together these used 25 vCPU-minutes."]}}